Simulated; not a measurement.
{"formula": "Hf2Ta3Si4", "space_group": "P2_1/c", "property": "orbital make-up of the electronic states", "method": {"name": "r²SCAN, with Löwdin's projections of the states", "program": "our DFT code", "known_error": "In our tests on 61 crystals, our DFT code and VASP agreed within 0.05 eV on a centre and 1 point on a share nine times in ten, but another choice of orbitals often changes a share by 10 to 60% of itself, and typically moves a centre by 0.1 eV, or by 0.3 for an early metal's d and 0.7 for a metal's p."}, "notes": ["Our DFT code projects the states on free atoms' orbitals, made orthogonal by Löwdin's method, and our own script averages over energy, so counts and shares are approximate.", "A shell's centre is the mean energy of the middle 80% of its filled states, over all its element's atoms, and its marks are the means around their 10% and 90% points. Its count includes its share of the bonds, so a formally empty shell has one too.", "Energies are from the Fermi level, and states are counted down to −17 eV. A shell may have gaps between its marks, so its centre is a mean and needn't be a level. Weight in a distant band can pull a mark far out, and the centre too.", "Densities of states are of both spins, and are converged to about 5%, except beside narrow peaks and in dips. Those at the Fermi level are averaged over about 0.1 eV, so beside a steep edge they take in its tail.", "The rest of the states lies in shells that aren't named, such as most elements' outer s, or in no orbital, as between the atoms. Most metals' empty p shells aren't projected on, so their neighbours' counts and shares take in part of that weight.", "These states are calculated without spin–orbit coupling, which would split Hf 5d and Ta 5d."], "structure": {"cell": {"a": 6.822, "b": 6.818, "c": 6.663, "beta": 109.4}, "sites": [["Hf", "4e", 0.3127, 0.1701, 0.4401], ["Ta", "2a", 0, 0, 0], ["Ta", "4e", 0.2492, 0.6776, 0.2539], ["Si", "4e", 0.0115, 0.1263, 0.6298], ["Si", "4e", 0.4239, 0.5333, 0.6444]], "relaxed_in": "r²SCAN", "starting_structure": "a calculated one from the Alexandria database"}, "values": {"filled_shells": {"Hf 5d": {"electrons_per_atom": 3.2, "centre_eV": -3.08, "lower_mark_eV": -7.6, "upper_mark_eV": -1.0}, "Ta 5d": {"electrons_per_atom": 4.3, "centre_eV": -3.16, "lower_mark_eV": -7.0, "upper_mark_eV": -1.1}, "Si 3p": {"electrons_per_atom": 2.9, "centre_eV": -4.32, "lower_mark_eV": -7.6, "upper_mark_eV": -2.3}}, "states_at_the_fermi_level_per_eV_per_atom": 0.29, "mean_states_per_eV_per_atom_in_ranges_from_the_fermi_level": {"−1.5 to 0 eV": 0.3, "−0.3 to 0 eV": 0.29, "0 to 0.3 eV": 0.36, "0 to 1.5 eV": 0.53}, "shares_at_the_fermi_level_percent": {"Ta 5d": 52, "Hf 5d": 29, "Si 3p": 12, "the rest": 8}, "states_at_the_fermi_level_per_eV_per_atom_of_its_element": {"Hf 5d": 0.38, "Ta 5d": 0.46, "Si 3p": 0.076}}, "ground_state": {"method": "r²SCAN", "program": "our DFT code", "energy_above_hull_meV_per_atom": 0, "magnetic_order": "none"}, "notes_on_the_results": {"notes": ["Within 1.5 eV of the Fermi level the density of states, per eV and atom and averaged over about 0.1 eV, is highest (0.72) at the upper end of that range. Within 1.5 eV of the Fermi level it is lowest (0.12) at −0.50 eV."]}, "run_times": {"this_property": ["Our DFT code, r²SCAN single point with density of states (18 atoms, 180 k-points, 1,100-point k-mesh for the density of states): 91 s on 16 vCPUs (AMD EPYC)."]}}